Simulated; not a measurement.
{"material": "amorphous Al₀.₉In₀.₁O₁.₂₉N₀.₁₄ on GaN", "family": "amorphous insulators on GaN and silicon carbide", "design": {"channel": "GaN", "host": "Al", "guest": "In", "share": 0.1, "nitrogen": 0.1}, "what": "one periodic stack of amorphous Al₀.₉In₀.₁O₁.₂₉N₀.₁₄ and GaN(0001), with two interfaces", "formula": "Al49Ga120In5H18N128O78", "method": "Quenched from the melt with the learned potential PET-MAD, and partly relaxed in r²SCAN with the channel's inner planes held. The barriers use this stack's line-up, HSE06 edges for the channel, and dielectric-dependent PBE0 edges for the vibrating glass. The channel is two mirrored halves, whose backs are capped with hydrogen and face each other across a gap.", "check_against_measurements": {"summary": "Barriers for holes were compared with 18 photoemission values from three groups, mostly of simple oxides on GaN. A change of insulator within one group's values was 0.63 eV off, against 1.03 eV for predicting no change, but among the metal oxides alone it was hardly better than predicting no change. Barriers for electrons failed the same check (1.6 eV off, no better than no change), and oxynitrides, the interface's own dipole and the other properties are unchecked.", "properties": {"barrier for holes": {"bar": "missed, with an error in a change of 0.63 eV, where 0.5 was allowed and predicting no change gives 1.03", "least_change_taken_as_resolved": "0.65 eV"}}, "failed": {"barrier for electrons": "an error in a change of 1.63 eV, against a bar of 0.50 and 1.60 for predicting no change"}}, "known_limit": "Against 12 measured cases on GaN and SiC, ten of this method's conduction edges were within about 0.8 eV, as often high as low. MgO's was about 3 eV too low, and that of an oxide of Al and Ti 1.5 eV too high. So a change in the barrier for electrons between insulators was no better than predicting none.", "caveats": ["By our own rule, a cell is partly crystallised if its cations' strongest Bragg peak is over half a perfect crystal's. Glassy ones have 0.15 to 0.4 of it, and some lie between.", "The hybrid's gaps of these glasses can miss those of real films by about 2 eV either way. Silica's is 9.9 eV against a measured 8.9 (Afanas'ev and Stesmans, 2000), and MgO's barriers on GaN are 2.3 eV for holes and 0.1 for electrons, against a measured 1.2 and 2.8 (Supardan and colleagues, 2019)."], "against_photoemission": "This very pair wasn't compared. In the check's Al₂O₃ on GaN, the insulator's conduction edge over the channel's valence edge is 0.13 eV above the median of 3 series of measurements (whose values span 0.8 eV), and the barrier for holes is within 0.1 eV of the median of 2 series of measurements (whose values span 0.8 eV). Nitrogen moves the valence edge, and this design may miss by another amount.", "quench_ps": 13.8, "partly_crystallised": false, "strongest_bragg_peak_of_the_cations": 0.216, "barriers_ev": {"electrons": 1.049, "holes": 1.354}, "r2scan_gap_at_one_k_point_ev": 1.338, "largest_force_left_ev_angstrom": 0.074, "structure_from_learned_potential": {"lattice_angstrom": [[9.567, 5.524, 0.0], [-9.567, 5.524, 0.0], [0.0, 0.0, 47.157]], "sites_fractional": [["Ga", 0.9988, 0.4977, 0.5934], ["Ga", 0.164, 0.8314, 0.5974], ["Ga", 0.0002, 0.0016, 0.5913], ["Ga", 0.1641, 0.3315, 0.5949], ["Ga", 0.3261, 0.6588, 0.5985], ["Ga", 0.3395, 0.1677, 0.595], ["Ga", 0.4972, 0.4958, 0.5927], ["Ga", 0.6652, 0.8289, 0.5962], ["Ga", 0.5008, 0.9976, 0.5948], ["Ga", 0.6732, 0.3388, 0.5933], ["Ga", 0.8337, 0.6651, 0.5945], ["Ga", 0.8321, 0.1631, 0.5944], ["N", 0.1664, 0.6682, 0.5821], ["N", 0.3325, 0.9961, 0.5826], ["N", 0.172, 0.1687, 0.5816], ["N", 0.3301, 0.4969, 0.5815], ["N", 0.4965, 0.8269, 0.5834], ["N", 0.5024, 0.3322, 0.58], ["N", 0.6656, 0.6661, 0.5813], ["N", 0.8284, 0.9948, 0.5805], ["N", 0.6669, 0.1662, 0.5817], ["N", 0.8374, 0.5034, 0.5795], ["N", 0.0013, 0.8338, 0.5809], ["N", 0.9973, 0.3289, 0.5806], ["Ga", 0.1673, 0.6678, 0.5406], ["Ga", 0.3325, 0.9988, 0.5405], ["Ga", 0.1684, 0.168, 0.5398], ["Ga", 0.3326, 0.5001, 0.5401], ["Ga", 0.4991, 0.8315, 0.5409], ["Ga", 0.5003, 0.3331, 0.5393], ["Ga", 0.6671, 0.6673, 0.5399], ["Ga", 0.8317, 0.9988, 0.5394], ["Ga", 0.6667, 0.1667, 0.54], ["Ga", 0.834, 0.5008, 0.539], ["Ga", 0.0006, 0.8325, 0.5398], ["Ga", 0.9996, 0.3327, 0.5395], ["N", 0.0, 0.5, 0.5263], ["N", 0.1667, 0.8333, 0.5263], ["N", 0.0, 0.0, 0.5263], ["N", 0.1667, 0.3333, 0.5263], ["N", 0.3333, 0.6667, 0.5263], ["N", 0.3333, 0.1667, 0.5263], ["N", 0.5, 0.5, 0.5263], ["N", 0.6667, 0.8333, 0.5263], ["N", 0.5, 0.0, 0.5263], ["N", 0.6667, 0.3333, 0.5263], ["N", 0.8333, 0.6667, 0.5263], ["N", 0.8333, 0.1667, 0.5263], ["Ga", 0.0, 0.5, 0.4848], ["Ga", 0.1667, 0.8333, 0.4848], ["Ga", 0.0, 0.0, 0.4848], ["Ga", 0.1667, 0.3333, 0.4848], ["Ga", 0.3333, 0.6667, 0.4848], ["Ga", 0.3333, 0.1667, 0.4848], ["Ga", 0.5, 0.5, 0.4848], ["Ga", 0.6667, 0.8333, 0.4848], ["Ga", 0.5, 0.0, 0.4848], ["Ga", 0.6667, 0.3333, 0.4848], ["Ga", 0.8333, 0.6667, 0.4848], ["Ga", 0.8333, 0.1667, 0.4848], ["N", 0.1667, 0.6667, 0.4713], ["N", 0.3333, 1.0, 0.4713], ["N", 0.1667, 0.1667, 0.4713], ["N", 0.3333, 0.5, 0.4713], ["N", 0.5, 0.8333, 0.4713], ["N", 0.5, 0.3333, 0.4713], ["N", 0.6667, 0.6667, 0.4713], ["N", 0.8333, 1.0, 0.4713], ["N", 0.6667, 0.1667, 0.4713], ["N", 0.8333, 0.5, 0.4713], ["N", 0.0, 0.8333, 0.4713], ["N", 1.0, 0.3333, 0.4713], ["Ga", 0.1667, 0.6667, 0.4298], ["Ga", 0.3333, 1.0, 0.4298], ["Ga", 0.1667, 0.1667, 0.4298], ["Ga", 0.3333, 0.5, 0.4298], ["Ga", 0.5, 0.8333, 0.4298], ["Ga", 0.5, 0.3333, 0.4298], ["Ga", 0.6667, 0.6667, 0.4298], ["Ga", 0.8333, 1.0, 0.4298], ["Ga", 0.6667, 0.1667, 0.4298], ["Ga", 0.8333, 0.5, 0.4298], ["Ga", 0.0, 0.8333, 0.4298], ["Ga", 1.0, 0.3333, 0.4298], ["N", 0.0, 0.5, 0.4162], ["N", 0.1667, 0.8333, 0.4162], ["N", 0.0, 0.0, 0.4162], ["N", 0.1667, 0.3333, 0.4162], ["N", 0.3333, 0.6667, 0.4162], ["N", 0.3333, 0.1667, 0.4162], ["N", 0.5, 0.5, 0.4162], ["N", 0.6667, 0.8333, 0.4162], ["N", 0.5, 0.0, 0.4162], ["N", 0.6667, 0.3333, 0.4162], ["N", 0.8333, 0.6667, 0.4162], ["N", 0.8333, 0.1667, 0.4162], ["Ga", 0.0, 0.5, 0.3747], ["Ga", 0.1667, 0.8333, 0.3747], ["Ga", 0.0, 0.0, 0.3747], ["Ga", 0.1667, 0.3333, 0.3747], ["Ga", 0.3333, 0.6667, 0.3747], ["Ga", 0.3333, 0.1667, 0.3747], ["Ga", 0.5, 0.5, 0.3747], ["Ga", 0.6667, 0.8333, 0.3747], ["Ga", 0.5, 0.0, 0.3747], ["Ga", 0.6667, 0.3333, 0.3747], ["Ga", 0.8333, 0.6667, 0.3747], ["Ga", 0.8333, 0.1667, 0.3747], ["N", 0.1667, 0.6667, 0.3611], ["N", 0.3333, 1.0, 0.3611], ["N", 0.1667, 0.1667, 0.3611], ["N", 0.3333, 0.5, 0.3611], ["N", 0.5, 0.8333, 0.3611], ["N", 0.5, 0.3333, 0.3611], ["N", 0.6667, 0.6667, 0.3611], ["N", 0.8333, 1.0, 0.3611], ["N", 0.6667, 0.1667, 0.3611], ["N", 0.8333, 0.5, 0.3611], ["N", 0.0, 0.8333, 0.3611], ["N", 1.0, 0.3333, 0.3611], ["H", 0.3333, 1.0, 0.3395], ["H", 0.1667, 0.1667, 0.3395], ["H", 0.3333, 0.5, 0.3395], ["H", 0.5, 0.8333, 0.3395], ["H", 0.6667, 0.6667, 0.3395], ["H", 0.6667, 0.1667, 0.3395], ["H", 0.8333, 0.5, 0.3395], ["H", 0.0, 0.8333, 0.3395], ["H", 1.0, 0.3333, 0.3395], ["Ga", 0.0073, 0.503, 0.0022], ["Ga", 0.1752, 0.8323, 0.9964], ["Ga", 0.0085, 0.0056, 0.9978], ["Ga", 0.1758, 0.3402, 0.996], ["Ga", 0.3401, 0.6688, 0.0021], ["Ga", 0.3442, 0.1686, 0.0008], ["Ga", 0.5062, 0.5051, 0.0006], ["Ga", 0.6696, 0.8369, 0.0022], ["Ga", 0.5079, 0.0035, 0.9985], ["Ga", 0.6739, 0.3356, 0.0007], ["Ga", 0.8338, 0.6678, 0.0009], ["Ga", 0.8406, 0.1726, 0.001], ["N", 0.1727, 0.6692, 0.0144], ["N", 0.3372, 0.9998, 0.0129], ["N", 0.1751, 0.1728, 0.0113], ["N", 0.3369, 0.4983, 0.0137], ["N", 0.5032, 0.8374, 0.0149], ["N", 0.5078, 0.338, 0.0134], ["N", 0.6709, 0.671, 0.0149], ["N", 0.8417, 0.0024, 0.0132], ["N", 0.6745, 0.172, 0.0146], ["N", 0.8388, 0.502, 0.0143], ["N", 0.0066, 0.837, 0.0109], ["N", 0.013, 0.3387, 0.0135], ["Ga", 0.1676, 0.6678, 0.0552], ["Ga", 0.3337, 0.9989, 0.0543], ["Ga", 0.1677, 0.1682, 0.054], ["Ga", 0.3328, 0.4988, 0.0549], ["Ga", 0.5002, 0.8345, 0.0555], ["Ga", 0.5012, 0.334, 0.055], ["Ga", 0.6671, 0.6672, 0.0556], ["Ga", 0.8349, 0.0004, 0.0548], ["Ga", 0.6672, 0.167, 0.0552], ["Ga", 0.8337, 0.4998, 0.0554], ["Ga", 0.0019, 0.8346, 0.0537], ["Ga", 0.0026, 0.3342, 0.0549], ["N", 0.0, 0.5, 0.0686], ["N", 0.1667, 0.8333, 0.0686], ["N", 0.0, 0.0, 0.0686], ["N", 0.1667, 0.3333, 0.0686], ["N", 0.3333, 0.6667, 0.0686], ["N", 0.3333, 0.1667, 0.0686], ["N", 0.5, 0.5, 0.0686], ["N", 0.6667, 0.8333, 0.0686], ["N", 0.5, 0.0, 0.0686], ["N", 0.6667, 0.3333, 0.0686], ["N", 0.8333, 0.6667, 0.0686], ["N", 0.8333, 0.1667, 0.0686], ["Ga", 0.0, 0.5, 0.1101], ["Ga", 0.1667, 0.8333, 0.1101], ["Ga", 0.0, 0.0, 0.1101], ["Ga", 0.1667, 0.3333, 0.1101], ["Ga", 0.3333, 0.6667, 0.1101], ["Ga", 0.3333, 0.1667, 0.1101], ["Ga", 0.5, 0.5, 0.1101], ["Ga", 0.6667, 0.8333, 0.1101], ["Ga", 0.5, 0.0, 0.1101], ["Ga", 0.6667, 0.3333, 0.1101], ["Ga", 0.8333, 0.6667, 0.1101], ["Ga", 0.8333, 0.1667, 0.1101], ["N", 0.1667, 0.6667, 0.1237], ["N", 0.3333, 1.0, 0.1237], ["N", 0.1667, 0.1667, 0.1237], ["N", 0.3333, 0.5, 0.1237], ["N", 0.5, 0.8333, 0.1237], ["N", 0.5, 0.3333, 0.1237], ["N", 0.6667, 0.6667, 0.1237], ["N", 0.8333, 1.0, 0.1237], ["N", 0.6667, 0.1667, 0.1237], ["N", 0.8333, 0.5, 0.1237], ["N", 0.0, 0.8333, 0.1237], ["N", 1.0, 0.3333, 0.1237], ["Ga", 0.1667, 0.6667, 0.1652], ["Ga", 0.3333, 1.0, 0.1652], ["Ga", 0.1667, 0.1667, 0.1652], ["Ga", 0.3333, 0.5, 0.1652], ["Ga", 0.5, 0.8333, 0.1652], ["Ga", 0.5, 0.3333, 0.1652], ["Ga", 0.6667, 0.6667, 0.1652], ["Ga", 0.8333, 1.0, 0.1652], ["Ga", 0.6667, 0.1667, 0.1652], ["Ga", 0.8333, 0.5, 0.1652], ["Ga", 0.0, 0.8333, 0.1652], ["Ga", 1.0, 0.3333, 0.1652], ["N", 0.0, 0.5, 0.1788], ["N", 0.1667, 0.8333, 0.1788], ["N", 0.0, 0.0, 0.1788], ["N", 0.1667, 0.3333, 0.1788], ["N", 0.3333, 0.6667, 0.1788], ["N", 0.3333, 0.1667, 0.1788], ["N", 0.5, 0.5, 0.1788], ["N", 0.6667, 0.8333, 0.1788], ["N", 0.5, 0.0, 0.1788], ["N", 0.6667, 0.3333, 0.1788], ["N", 0.8333, 0.6667, 0.1788], ["N", 0.8333, 0.1667, 0.1788], ["Ga", 0.0, 0.5, 0.2203], ["Ga", 0.1667, 0.8333, 0.2203], ["Ga", 0.0, 0.0, 0.2203], ["Ga", 0.1667, 0.3333, 0.2203], ["Ga", 0.3333, 0.6667, 0.2203], ["Ga", 0.3333, 0.1667, 0.2203], ["Ga", 0.5, 0.5, 0.2203], ["Ga", 0.6667, 0.8333, 0.2203], ["Ga", 0.5, 0.0, 0.2203], ["Ga", 0.6667, 0.3333, 0.2203], ["Ga", 0.8333, 0.6667, 0.2203], ["Ga", 0.8333, 0.1667, 0.2203], ["N", 0.1667, 0.6667, 0.2339], ["N", 0.3333, 1.0, 0.2339], ["N", 0.1667, 0.1667, 0.2339], ["N", 0.3333, 0.5, 0.2339], ["N", 0.5, 0.8333, 0.2339], ["N", 0.5, 0.3333, 0.2339], ["N", 0.6667, 0.6667, 0.2339], ["N", 0.8333, 1.0, 0.2339], ["N", 0.6667, 0.1667, 0.2339], ["N", 0.8333, 0.5, 0.2339], ["N", 0.0, 0.8333, 0.2339], ["N", 1.0, 0.3333, 0.2339], ["H", 0.3333, 1.0, 0.2555], ["H", 0.1667, 0.1667, 0.2555], ["H", 0.3333, 0.5, 0.2555], ["H", 0.5, 0.8333, 0.2555], ["H", 0.6667, 0.6667, 0.2555], ["H", 0.6667, 0.1667, 0.2555], ["H", 0.8333, 0.5, 0.2555], ["H", 0.0, 0.8333, 0.2555], ["H", 1.0, 0.3333, 0.2555], ["Al", 0.8769, 0.6384, 0.8841], ["O", 0.2507, 0.1769, 0.9078], ["O", 0.1538, 0.7702, 0.8208], ["O", 0.5847, 0.1965, 0.7787], ["Al", 0.725, 0.6741, 0.8111], ["Al", 0.1322, 0.4737, 0.6494], ["O", 0.5264, 0.4094, 0.9121], ["O", 0.9912, 0.5832, 0.8682], ["Al", 0.1376, 0.8172, 0.6795], ["O", 0.7961, 0.6166, 0.9635], ["Al", 0.6359, 0.3794, 0.7899], ["O", 0.0425, 0.9759, 0.8191], ["Al", 0.6042, 0.4072, 0.8464], ["O", 0.5004, 0.3555, 0.7655], ["O", 0.0043, 0.8725, 0.6807], ["O", 0.6027, 0.4931, 0.8137], ["O", 0.2157, 0.1726, 0.7831], ["N", 0.8236, 0.6725, 0.7237], ["O", 0.9982, 0.0087, 0.6309], ["O", 0.482, 0.8003, 0.9221], ["Al", 0.3001, 0.7651, 0.8316], ["Al", 0.8502, 0.4998, 0.9493], ["Al", 0.8616, 0.6549, 0.7597], ["Al", 0.2187, 0.1806, 0.9445], ["In", 0.7266, 0.0358, 0.7268], ["O", 0.7282, 0.3687, 0.8259], ["O", 0.6489, 0.5154, 0.673], ["O", 0.1856, 0.7991, 0.9591], ["O", 0.6763, 0.3461, 0.959], ["O", 0.6474, 0.3482, 0.7223], ["O", 0.6401, 0.8315, 0.9637], ["N", 0.5412, 0.039, 0.9603], ["O", 0.7495, 0.815, 0.8331], ["O", 0.5383, 0.0908, 0.7235], ["O", 0.7008, 0.3848, 0.6311], ["Al", 0.9904, 0.1481, 0.6486], ["N", 0.1665, 0.5591, 0.9138], ["O", 0.0064, 0.5169, 0.9623], ["Al", 0.1587, 0.6139, 0.8785], ["O", 0.04, 0.0513, 0.9571], ["Al", 0.4166, 0.7639, 0.7726], ["O", 0.7684, 0.0195, 0.9203], ["O", 0.1408, 0.8523, 0.6364], ["O", 0.6044, 0.9406, 0.7629], ["O", 0.3312, 0.8291, 0.7496], ["O", 0.101, 0.4311, 0.687], ["Al", 0.9263, 0.9073, 0.8499], ["O", 0.0235, 0.9909, 0.7373], ["N", 0.8378, 0.6779, 0.6348], ["In", 0.9572, 0.5597, 0.8242], ["O", 0.1975, 0.2915, 0.7323], ["Al", 0.0574, 0.8376, 0.8048], ["O", 0.9483, 0.8134, 0.8762], ["O", 0.806, 0.486, 0.7744], ["O", 0.4643, 0.6394, 0.8705], ["O", 0.621, 0.6646, 0.9176], ["O", 0.3274, 0.1064, 0.736], ["Al", 0.4658, 0.7941, 0.8859], ["O", 0.2509, 0.6023, 0.7846], ["O", 0.1185, 0.3139, 0.634], ["In", 0.3855, 0.4465, 0.7512], ["N", 0.8912, 0.2505, 0.7287], ["Al", 0.5103, 0.22, 0.7446], ["O", 0.8234, 0.3938, 0.6827], ["O", 0.2211, 0.5723, 0.8426], ["O", 0.0256, 0.6322, 0.6757], ["Al", 0.5475, 0.3579, 0.6495], ["O", 0.7446, 0.7093, 0.7745], ["Al", 0.6119, 0.9487, 0.9418], ["Al", 0.5231, 0.1781, 0.9461], ["Al", 0.988, 0.4934, 0.7001], ["O", 0.7256, 0.107, 0.8127], ["Al", 0.1684, 0.471, 0.8096], ["O", 0.0418, 0.7626, 0.7705], ["N", 0.4531, 0.8651, 0.8085], ["O", 0.6585, 0.8174, 0.6388], ["Al", 0.5625, 0.5572, 0.8869], ["Al", 0.3479, 0.9655, 0.7203], ["O", 0.8255, 0.1177, 0.6333], ["Al", 0.8622, 0.5142, 0.6517], ["Al", 0.1244, 0.1812, 0.8822], ["O", 0.201, 0.3333, 0.9531], ["O", 0.8736, 0.1901, 0.9638], ["O", 0.9359, 0.0604, 0.8663], ["O", 0.984, 0.4756, 0.6323], ["Al", 0.9822, 0.8527, 0.6443], ["O", 0.3327, 0.6427, 0.9631], ["O", 0.4485, 0.4076, 0.8627], ["In", 0.6298, 0.907, 0.8328], ["Al", 0.4252, 0.2559, 0.8907], ["Al", 0.1533, 0.3904, 0.9184], ["O", 0.7456, 0.8601, 0.7188], ["O", 0.1623, 0.8276, 0.7168], ["Al", 0.4285, 0.0723, 0.6549], ["Al", 0.6762, 0.5121, 0.7099], ["Al", 0.5816, 0.0405, 0.7885], ["O", 0.9995, 0.1425, 0.6843], ["O", 0.3945, 0.1883, 0.6328], ["Al", 0.667, 0.9924, 0.6508], ["N", 0.6066, 0.9705, 0.8736], ["O", 0.5159, 0.4936, 0.6316], ["Al", 0.6471, 0.5392, 0.9378], ["Al", 0.5975, 0.1399, 0.8779], ["O", 0.5132, 0.1591, 0.9088], ["O", 0.6823, 0.0727, 0.6834], ["Al", 0.8033, 0.0777, 0.8846], ["O", 0.2814, 0.6124, 0.6353], ["In", 0.9146, 0.3728, 0.7635], ["N", 0.9747, 0.3877, 0.8087], ["O", 0.8169, 0.5437, 0.9161], ["Al", 0.1467, 0.7282, 0.7463], ["O", 0.3126, 0.7844, 0.8702], ["O", 0.02, 0.208, 0.9115], ["O", 0.8928, 0.7007, 0.8178], ["O", 0.7084, 0.5603, 0.8672], ["O", 0.2377, 0.3669, 0.8219], ["Al", 0.917, 0.8628, 0.7137], ["Al", 0.0532, 0.273, 0.7095], ["O", 0.5392, 0.2259, 0.6735], ["Al", 0.8121, 0.2659, 0.8306], ["O", 0.325, 0.9495, 0.6803], ["Al", 0.6546, 0.7071, 0.7411], ["Al", 0.1837, 0.1716, 0.8185], ["O", 0.7905, 0.2259, 0.8684], ["Al", 0.6696, 0.232, 0.6966], ["O", 0.4909, 0.6639, 0.7602], ["O", 0.3646, 0.1791, 0.9603], ["O", 0.2142, 0.1578, 0.8541], ["Al", 0.5038, 0.6783, 0.9455], ["Al", 0.3233, 0.465, 0.855], ["Al", 0.6627, 0.6454, 0.6472], ["Al", 0.1815, 0.1261, 0.7475], ["O", 0.5218, 0.0033, 0.6347], ["O", 0.5151, 0.5343, 0.9621], ["O", 0.2066, 0.3735, 0.8826], ["O", 0.0367, 0.5521, 0.7359], ["O", 0.5446, 0.5471, 0.7215], ["Al", 0.9253, 0.1071, 0.9412], ["O", 0.5242, 0.2318, 0.8605], ["Al", 0.1854, 0.65, 0.9474]]}, "structure_after_r2scan": {"lattice_angstrom": [[9.567, 5.524, 0.0], [-9.567, 5.524, 0.0], [0.0, 0.0, 47.157]], "sites_fractional": [["Ga", 0.9974, 0.4973, 0.5936], ["Ga", 0.1622, 0.8318, 0.5976], ["Ga", 0.9987, 0.0017, 0.5916], ["Ga", 0.1625, 0.331, 0.5953], ["Ga", 0.3242, 0.6579, 0.5987], ["Ga", 0.3383, 0.1674, 0.595], ["Ga", 0.4954, 0.495, 0.5927], ["Ga", 0.664, 0.8288, 0.5964], ["Ga", 0.4988, 0.9971, 0.5949], ["Ga", 0.6717, 0.3385, 0.5935], ["Ga", 0.8321, 0.6647, 0.5946], ["Ga", 0.8301, 0.1626, 0.5945], ["N", 0.165, 0.6683, 0.5823], ["N", 0.3311, 0.9959, 0.5825], ["N", 0.1706, 0.1686, 0.5818], ["N", 0.3283, 0.4962, 0.5816], ["N", 0.4953, 0.8266, 0.5835], ["N", 0.5014, 0.3319, 0.58], ["N", 0.6642, 0.6659, 0.5813], ["N", 0.8272, 0.9948, 0.5806], ["N", 0.6652, 0.1658, 0.5818], ["N", 0.8362, 0.5031, 0.5797], ["N", 0.9998, 0.8339, 0.581], ["N", 0.9959, 0.3285, 0.5807], ["Ga", 0.1671, 0.6678, 0.5408], ["Ga", 0.3324, 0.9988, 0.5406], ["Ga", 0.1683, 0.1681, 0.5399], ["Ga", 0.3322, 0.5, 0.5402], ["Ga", 0.499, 0.8314, 0.541], ["Ga", 0.5003, 0.3331, 0.5393], ["Ga", 0.667, 0.6674, 0.54], ["Ga", 0.8316, 0.9988, 0.5395], ["Ga", 0.6666, 0.1667, 0.5401], ["Ga", 0.8341, 0.5009, 0.5392], ["Ga", 0.0005, 0.8326, 0.5399], ["Ga", 0.9995, 0.3327, 0.5397], ["N", 0.0, 0.5, 0.5263], ["N", 0.1667, 0.8333, 0.5263], ["N", 0.0, 0.0, 0.5263], ["N", 0.1667, 0.3333, 0.5263], ["N", 0.3333, 0.6667, 0.5263], ["N", 0.3333, 0.1667, 0.5263], ["N", 0.5, 0.5, 0.5263], ["N", 0.6667, 0.8333, 0.5263], ["N", 0.5, 0.0, 0.5263], ["N", 0.6667, 0.3333, 0.5263], ["N", 0.8333, 0.6667, 0.5263], ["N", 0.8333, 0.1667, 0.5263], ["Ga", 0.0, 0.5, 0.4848], ["Ga", 0.1667, 0.8333, 0.4848], ["Ga", 0.0, 0.0, 0.4848], ["Ga", 0.1667, 0.3333, 0.4848], ["Ga", 0.3333, 0.6667, 0.4848], ["Ga", 0.3333, 0.1667, 0.4848], ["Ga", 0.5, 0.5, 0.4848], ["Ga", 0.6667, 0.8333, 0.4848], ["Ga", 0.5, 0.0, 0.4848], ["Ga", 0.6667, 0.3333, 0.4848], ["Ga", 0.8333, 0.6667, 0.4848], ["Ga", 0.8333, 0.1667, 0.4848], ["N", 0.1667, 0.6667, 0.4713], ["N", 0.3333, 1.0, 0.4713], ["N", 0.1667, 0.1667, 0.4713], ["N", 0.3333, 0.5, 0.4713], ["N", 0.5, 0.8333, 0.4713], ["N", 0.5, 0.3333, 0.4713], ["N", 0.6667, 0.6667, 0.4713], ["N", 0.8333, 1.0, 0.4713], ["N", 0.6667, 0.1667, 0.4713], ["N", 0.8333, 0.5, 0.4713], ["N", 0.0, 0.8333, 0.4713], ["N", 1.0, 0.3333, 0.4713], ["Ga", 0.1667, 0.6667, 0.4298], ["Ga", 0.3333, 1.0, 0.4298], ["Ga", 0.1667, 0.1667, 0.4298], ["Ga", 0.3333, 0.5, 0.4298], ["Ga", 0.5, 0.8333, 0.4298], ["Ga", 0.5, 0.3333, 0.4298], ["Ga", 0.6667, 0.6667, 0.4298], ["Ga", 0.8333, 1.0, 0.4298], ["Ga", 0.6667, 0.1667, 0.4298], ["Ga", 0.8333, 0.5, 0.4298], ["Ga", 0.0, 0.8333, 0.4298], ["Ga", 1.0, 0.3333, 0.4298], ["N", 0.0, 0.5, 0.4162], ["N", 0.1667, 0.8333, 0.4162], ["N", 0.0, 0.0, 0.4162], ["N", 0.1667, 0.3333, 0.4162], ["N", 0.3333, 0.6667, 0.4162], ["N", 0.3333, 0.1667, 0.4162], ["N", 0.5, 0.5, 0.4162], ["N", 0.6667, 0.8333, 0.4162], ["N", 0.5, 0.0, 0.4162], ["N", 0.6667, 0.3333, 0.4162], ["N", 0.8333, 0.6667, 0.4162], ["N", 0.8333, 0.1667, 0.4162], ["Ga", 0.0, 0.5, 0.3747], ["Ga", 0.1667, 0.8333, 0.3747], ["Ga", 0.0, 0.0, 0.3747], ["Ga", 0.1667, 0.3333, 0.3747], ["Ga", 0.3333, 0.6667, 0.3747], ["Ga", 0.3333, 0.1667, 0.3747], ["Ga", 0.5, 0.5, 0.3747], ["Ga", 0.6667, 0.8333, 0.3747], ["Ga", 0.5, 0.0, 0.3747], ["Ga", 0.6667, 0.3333, 0.3747], ["Ga", 0.8333, 0.6667, 0.3747], ["Ga", 0.8333, 0.1667, 0.3747], ["N", 0.1667, 0.6667, 0.3611], ["N", 0.3333, 1.0, 0.3611], ["N", 0.1667, 0.1667, 0.3611], ["N", 0.3333, 0.5, 0.3611], ["N", 0.5, 0.8333, 0.3611], ["N", 0.5, 0.3333, 0.3611], ["N", 0.6667, 0.6667, 0.3611], ["N", 0.8333, 1.0, 0.3611], ["N", 0.6667, 0.1667, 0.3611], ["N", 0.8333, 0.5, 0.3611], ["N", 0.0, 0.8333, 0.3611], ["N", 1.0, 0.3333, 0.3611], ["H", 0.3333, 1.0, 0.3395], ["H", 0.1667, 0.1667, 0.3395], ["H", 0.3333, 0.5, 0.3395], ["H", 0.5, 0.8333, 0.3395], ["H", 0.6667, 0.6667, 0.3395], ["H", 0.6667, 0.1667, 0.3395], ["H", 0.8333, 0.5, 0.3395], ["H", 0.0, 0.8333, 0.3395], ["H", 1.0, 0.3333, 0.3395], ["Ga", 0.0027, 0.5016, 0.0022], ["Ga", 0.1717, 0.8313, 0.9967], ["Ga", 0.004, 0.0044, 0.998], ["Ga", 0.1727, 0.3399, 0.9962], ["Ga", 0.3357, 0.6671, 0.0022], ["Ga", 0.3393, 0.1673, 0.0009], ["Ga", 0.5028, 0.5039, 0.0007], ["Ga", 0.6651, 0.8352, 0.002], ["Ga", 0.5038, 0.0024, 0.9987], ["Ga", 0.6695, 0.3336, 0.0006], ["Ga", 0.8299, 0.6662, 0.0007], ["Ga", 0.8368, 0.1714, 0.0012], ["N", 0.1688, 0.6676, 0.0145], ["N", 0.3336, 0.9991, 0.0131], ["N", 0.1711, 0.1717, 0.0115], ["N", 0.3342, 0.4977, 0.0139], ["N", 0.4993, 0.8359, 0.0149], ["N", 0.5041, 0.3364, 0.0134], ["N", 0.6678, 0.6702, 0.0148], ["N", 0.8374, 0.0009, 0.0132], ["N", 0.671, 0.1708, 0.0147], ["N", 0.8345, 0.5004, 0.0143], ["N", 0.003, 0.8358, 0.0109], ["N", 0.0095, 0.3378, 0.0135], ["Ga", 0.1672, 0.6676, 0.0553], ["Ga", 0.3333, 0.9989, 0.0544], ["Ga", 0.1673, 0.1682, 0.0541], ["Ga", 0.3325, 0.4987, 0.055], ["Ga", 0.4997, 0.8343, 0.0555], ["Ga", 0.5009, 0.3339, 0.055], ["Ga", 0.6668, 0.6672, 0.0556], ["Ga", 0.8343, 0.0, 0.0548], ["Ga", 0.6669, 0.1669, 0.0553], ["Ga", 0.8332, 0.4996, 0.0554], ["Ga", 0.0014, 0.8342, 0.0537], ["Ga", 0.0024, 0.3342, 0.0548], ["N", 0.0, 0.5, 0.0686], ["N", 0.1667, 0.8333, 0.0686], ["N", 0.0, 0.0, 0.0686], ["N", 0.1667, 0.3333, 0.0686], ["N", 0.3333, 0.6667, 0.0686], ["N", 0.3333, 0.1667, 0.0686], ["N", 0.5, 0.5, 0.0686], ["N", 0.6667, 0.8333, 0.0686], ["N", 0.5, 0.0, 0.0686], ["N", 0.6667, 0.3333, 0.0686], ["N", 0.8333, 0.6667, 0.0686], ["N", 0.8333, 0.1667, 0.0686], ["Ga", 0.0, 0.5, 0.1101], ["Ga", 0.1667, 0.8333, 0.1101], ["Ga", 0.0, 0.0, 0.1101], ["Ga", 0.1667, 0.3333, 0.1101], ["Ga", 0.3333, 0.6667, 0.1101], ["Ga", 0.3333, 0.1667, 0.1101], ["Ga", 0.5, 0.5, 0.1101], ["Ga", 0.6667, 0.8333, 0.1101], ["Ga", 0.5, 0.0, 0.1101], ["Ga", 0.6667, 0.3333, 0.1101], ["Ga", 0.8333, 0.6667, 0.1101], ["Ga", 0.8333, 0.1667, 0.1101], ["N", 0.1667, 0.6667, 0.1237], ["N", 0.3333, 1.0, 0.1237], ["N", 0.1667, 0.1667, 0.1237], ["N", 0.3333, 0.5, 0.1237], ["N", 0.5, 0.8333, 0.1237], ["N", 0.5, 0.3333, 0.1237], ["N", 0.6667, 0.6667, 0.1237], ["N", 0.8333, 1.0, 0.1237], ["N", 0.6667, 0.1667, 0.1237], ["N", 0.8333, 0.5, 0.1237], ["N", 0.0, 0.8333, 0.1237], ["N", 1.0, 0.3333, 0.1237], ["Ga", 0.1667, 0.6667, 0.1652], ["Ga", 0.3333, 1.0, 0.1652], ["Ga", 0.1667, 0.1667, 0.1652], ["Ga", 0.3333, 0.5, 0.1652], ["Ga", 0.5, 0.8333, 0.1652], ["Ga", 0.5, 0.3333, 0.1652], ["Ga", 0.6667, 0.6667, 0.1652], ["Ga", 0.8333, 1.0, 0.1652], ["Ga", 0.6667, 0.1667, 0.1652], ["Ga", 0.8333, 0.5, 0.1652], ["Ga", 0.0, 0.8333, 0.1652], ["Ga", 1.0, 0.3333, 0.1652], ["N", 0.0, 0.5, 0.1788], ["N", 0.1667, 0.8333, 0.1788], ["N", 0.0, 0.0, 0.1788], ["N", 0.1667, 0.3333, 0.1788], ["N", 0.3333, 0.6667, 0.1788], ["N", 0.3333, 0.1667, 0.1788], ["N", 0.5, 0.5, 0.1788], ["N", 0.6667, 0.8333, 0.1788], ["N", 0.5, 0.0, 0.1788], ["N", 0.6667, 0.3333, 0.1788], ["N", 0.8333, 0.6667, 0.1788], ["N", 0.8333, 0.1667, 0.1788], ["Ga", 0.0, 0.5, 0.2203], ["Ga", 0.1667, 0.8333, 0.2203], ["Ga", 0.0, 0.0, 0.2203], ["Ga", 0.1667, 0.3333, 0.2203], ["Ga", 0.3333, 0.6667, 0.2203], ["Ga", 0.3333, 0.1667, 0.2203], ["Ga", 0.5, 0.5, 0.2203], ["Ga", 0.6667, 0.8333, 0.2203], ["Ga", 0.5, 0.0, 0.2203], ["Ga", 0.6667, 0.3333, 0.2203], ["Ga", 0.8333, 0.6667, 0.2203], ["Ga", 0.8333, 0.1667, 0.2203], ["N", 0.1667, 0.6667, 0.2339], ["N", 0.3333, 1.0, 0.2339], ["N", 0.1667, 0.1667, 0.2339], ["N", 0.3333, 0.5, 0.2339], ["N", 0.5, 0.8333, 0.2339], ["N", 0.5, 0.3333, 0.2339], ["N", 0.6667, 0.6667, 0.2339], ["N", 0.8333, 1.0, 0.2339], ["N", 0.6667, 0.1667, 0.2339], ["N", 0.8333, 0.5, 0.2339], ["N", 0.0, 0.8333, 0.2339], ["N", 1.0, 0.3333, 0.2339], ["H", 0.3333, 1.0, 0.2555], ["H", 0.1667, 0.1667, 0.2555], ["H", 0.3333, 0.5, 0.2555], ["H", 0.5, 0.8333, 0.2555], ["H", 0.6667, 0.6667, 0.2555], ["H", 0.6667, 0.1667, 0.2555], ["H", 0.8333, 0.5, 0.2555], ["H", 0.0, 0.8333, 0.2555], ["H", 1.0, 0.3333, 0.2555], ["Al", 0.8611, 0.6338, 0.884], ["O", 0.2376, 0.172, 0.908], ["O", 0.1393, 0.7677, 0.8211], ["O", 0.575, 0.1938, 0.7786], ["Al", 0.7108, 0.6708, 0.8108], ["Al", 0.1275, 0.4713, 0.6498], ["O", 0.5128, 0.405, 0.9121], ["O", 0.9761, 0.5794, 0.8681], ["Al", 0.1323, 0.8171, 0.6799], ["O", 0.7868, 0.6121, 0.9636], ["Al", 0.6242, 0.3766, 0.7899], ["O", 0.0258, 0.9718, 0.8194], ["Al", 0.5878, 0.4021, 0.8462], ["O", 0.4898, 0.3525, 0.7652], ["O", 0.9975, 0.8707, 0.6808], ["O", 0.5885, 0.4898, 0.8135], ["O", 0.2035, 0.166, 0.7836], ["N", 0.8143, 0.6709, 0.7238], ["O", 0.9933, 0.0078, 0.6311], ["O", 0.471, 0.7957, 0.9224], ["Al", 0.2847, 0.7607, 0.8317], ["Al", 0.8405, 0.496, 0.949], ["Al", 0.8505, 0.6532, 0.7599], ["Al", 0.2089, 0.1784, 0.9447], ["In", 0.7137, 0.0305, 0.7271], ["O", 0.712, 0.3637, 0.8259], ["O", 0.644, 0.5133, 0.6731], ["O", 0.1797, 0.7976, 0.9595], ["O", 0.6678, 0.3415, 0.959], ["O", 0.6403, 0.3463, 0.7225], ["O", 0.6304, 0.8277, 0.9637], ["N", 0.531, 0.035, 0.9604], ["O", 0.7352, 0.8111, 0.833], ["O", 0.5296, 0.0881, 0.7237], ["O", 0.6982, 0.3843, 0.6312], ["Al", 0.9838, 0.1463, 0.6488], ["N", 0.156, 0.5571, 0.9139], ["O", 0.9976, 0.5155, 0.9624], ["Al", 0.1432, 0.6096, 0.8786], ["O", 0.0307, 0.0496, 0.9575], ["Al", 0.4049, 0.7598, 0.7728], ["O", 0.7571, 0.0164, 0.9204], ["O", 0.1377, 0.8534, 0.6365], ["O", 0.5937, 0.9363, 0.7634], ["O", 0.3208, 0.8269, 0.7501], ["O", 0.0931, 0.4275, 0.6872], ["Al", 0.9108, 0.9043, 0.8503], ["O", 0.0129, 0.9897, 0.7371], ["N", 0.8349, 0.6765, 0.635], ["In", 0.9422, 0.5551, 0.8239], ["O", 0.1858, 0.2878, 0.7327], ["Al", 0.0429, 0.8344, 0.805], ["O", 0.9297, 0.8087, 0.8766], ["O", 0.7953, 0.4842, 0.7746], ["O", 0.4491, 0.6346, 0.8706], ["O", 0.6091, 0.6598, 0.9174], ["O", 0.3181, 0.1045, 0.7362], ["Al", 0.4489, 0.7884, 0.8863], ["O", 0.2389, 0.5975, 0.785], ["O", 0.1132, 0.3112, 0.6342], ["In", 0.3757, 0.4435, 0.7508], ["N", 0.8774, 0.2464, 0.7285], ["Al", 0.5017, 0.2179, 0.7445], ["O", 0.8184, 0.3944, 0.6827], ["O", 0.2049, 0.5668, 0.8429], ["O", 0.0234, 0.6321, 0.6757], ["Al", 0.5445, 0.3557, 0.6496], ["O", 0.7314, 0.7058, 0.7742], ["Al", 0.6009, 0.9442, 0.9418], ["Al", 0.5125, 0.1739, 0.9461], ["Al", 0.9826, 0.4931, 0.7002], ["O", 0.7099, 0.101, 0.8136], ["Al", 0.1531, 0.4657, 0.8099], ["O", 0.0303, 0.7608, 0.7706], ["N", 0.4384, 0.8609, 0.8087], ["O", 0.6551, 0.8154, 0.6391], ["Al", 0.5471, 0.5516, 0.8868], ["Al", 0.3392, 0.9633, 0.7208], ["O", 0.8194, 0.1158, 0.6334], ["Al", 0.8592, 0.5139, 0.6519], ["Al", 0.1102, 0.1774, 0.8826], ["O", 0.1946, 0.3326, 0.9534], ["O", 0.865, 0.1877, 0.964], ["O", 0.9201, 0.0572, 0.8668], ["O", 0.9812, 0.4754, 0.6324], ["Al", 0.9785, 0.8522, 0.6444], ["O", 0.3237, 0.6383, 0.9633], ["O", 0.433, 0.4027, 0.8627], ["In", 0.6132, 0.9005, 0.8333], ["Al", 0.411, 0.2512, 0.8909], ["Al", 0.1421, 0.388, 0.9188], ["O", 0.7348, 0.8568, 0.7185], ["O", 0.1537, 0.8269, 0.7172], ["Al", 0.4244, 0.0703, 0.6553], ["Al", 0.6685, 0.5097, 0.71], ["Al", 0.5694, 0.0364, 0.7887], ["O", 0.9891, 0.1388, 0.6845], ["O", 0.3928, 0.1867, 0.6328], ["Al", 0.6616, 0.9904, 0.6511], ["N", 0.59, 0.9652, 0.8741], ["O", 0.5136, 0.4917, 0.6314], ["Al", 0.6375, 0.5353, 0.9374], ["Al", 0.5802, 0.1337, 0.8777], ["O", 0.4993, 0.1546, 0.9088], ["O", 0.6746, 0.07, 0.6836], ["Al", 0.7857, 0.0727, 0.8847], ["O", 0.2776, 0.6085, 0.6354], ["In", 0.9011, 0.3694, 0.7635], ["N", 0.959, 0.3821, 0.8088], ["O", 0.8032, 0.5397, 0.9161], ["Al", 0.1364, 0.7265, 0.7467], ["O", 0.297, 0.7798, 0.8704], ["O", 0.0107, 0.2055, 0.9124], ["O", 0.8781, 0.6965, 0.8174], ["O", 0.6927, 0.5541, 0.8672], ["O", 0.2205, 0.3601, 0.8223], ["Al", 0.9071, 0.8606, 0.7137], ["Al", 0.0412, 0.268, 0.7099], ["O", 0.5358, 0.2243, 0.6736], ["Al", 0.7964, 0.2613, 0.8308], ["O", 0.3192, 0.9486, 0.6808], ["Al", 0.6434, 0.7033, 0.7407], ["Al", 0.1676, 0.166, 0.8188], ["O", 0.7734, 0.2212, 0.8687], ["Al", 0.6658, 0.2315, 0.6971], ["O", 0.4786, 0.6601, 0.7598], ["O", 0.3549, 0.1759, 0.9605], ["O", 0.197, 0.1519, 0.8544], ["Al", 0.494, 0.6738, 0.9454], ["Al", 0.3076, 0.46, 0.8552], ["Al", 0.6591, 0.643, 0.6473], ["Al", 0.171, 0.1228, 0.7478], ["O", 0.5161, 0.0001, 0.6349], ["O", 0.5085, 0.5321, 0.9623], ["O", 0.1932, 0.3694, 0.883], ["O", 0.0293, 0.5498, 0.736], ["O", 0.5349, 0.5431, 0.7211], ["Al", 0.9135, 0.1021, 0.9413], ["O", 0.5071, 0.2258, 0.8604], ["Al", 0.1773, 0.648, 0.9475]]}, "definitions": "The barrier for holes is the channel's valence edge less the insulator's, and that for electrons is the insulator's conduction edge less the channel's. By our own rule, the glass's valence edge passes over one filled level for every 20 anions, which in oxides usually puts it 0.2 to 0.7 eV under the highest, and with nitrogen can put it further. Its conduction edge passes over up to as many empty levels that are spread over fewer than ten atoms.", "run_times": ["r²SCAN and HSE06 on the channel's crystal (4 atoms): 11 s on 16 vCPUs (Intel Xeon).", "melt, quench and vibrations of the glass with PET-MAD, 6 runs (124 atoms): 2,678 to 4,357 s each on 4 vCPUs (AMD EPYC).", "r²SCAN relaxation of the glass in the DFT code, 6 runs (124 atoms): 111 to 224 s each on 16 vCPUs (AMD EPYC, Intel Xeon).", "levels of the glass in the DFT code, once with HSE06 and twice with dielectric-dependent PBE0, 6 runs (124 atoms): 157 to 560 s each on 16 vCPUs (AMD EPYC, Intel Xeon).", "melt and quench of the insulator on the channel with PET-MAD, 10 runs (308 atoms): 1,032 to 2,370 s each on 16 vCPUs (AMD EPYC, Intel Xeon).", "r²SCAN relaxation of the stack in the DFT code, 10 runs (398 atoms): 231 to 780 s each on 16 vCPUs (AMD EPYC, Intel Xeon)."]}